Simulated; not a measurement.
{"formula": "Sr2Pd5Ag12", "space_group": "R-3m", "property": "optical response and colour of a metal", "method": {"name": "r²SCAN", "program": "dft", "known_error": "In our tests on 21 metals, its reflectance near 633 nm missed the measured one by 4 percentage points in the median, but by 19 to 28 in copper, TiN and AuAl₂, and in an earlier test by 38 in VN."}, "notes": ["The spectrum is that of independent particles, without local fields or spin–orbit coupling. The free electrons' damping isn't calculated, but taken as 0.1 eV. The transitions between bands are smeared by 0.1 eV, and their lifetimes, which would smooth peaks and dips, are left out.", "A reflectance is a flat surface's at normal incidence, and the colour is that of its mirror reflection in daylight. They and ε are means over polarisations. The film is free-standing and has that mean ε, and the sunlight is AM1.5G. The sphere is far smaller than the wavelength, and a value for a range is a mean over photon energy.", "r²SCAN puts the filled d bands of Ag too high, so any transitions from them begin too low, in a true metal by some tenths of an eV.", "The lowest plasmon is taken as the first energy at which ε₁ rises through zero with an ε₂ under 2, or under 5 if that zero is sharp. The strongest peak of energy loss can lie far higher."], "structure": {"cell": {"a": 9.503, "c": 13.925}, "sites": [["Sr", "6c", 0, 0, 0.3253], ["Pd", "6c", 0, 0, 0.0991], ["Pd", "9d", 0.5, 0, 0.5], ["Ag", "18f", 0.2924, 0, 0], ["Ag", "18h", 0.1659, 0.8341, 0.181]], "relaxed_in": "r²SCAN", "starting_structure": "a calculated one from the Alexandria database"}, "values": {"unscreened_plasma_energy_of_free_electrons_eV": 4.52, "least_unscreened_plasma_energy_over_polarisations_eV": 4.14, "polarisation_of_plasmon_and_onset": "along c", "lowest_plasmon_eV": 6.82, "interband_onset_eV": null, "reflectance_percent": {"450 nm": 47, "550 nm": 55, "633 nm": 61, "650 nm": 63}, "permittivity_at_633_nm": {"ε1": -7.4, "ε2": 11}, "interband_ε2": {"0.5 eV": 74, "0.75 eV": 34, "1 eV": 23, "1.25 eV": 19, "1.5 eV": 15, "2 eV": 10, "3 eV": 8.3, "5 eV": 3.5}, "plasmonic_quality_−ε1/ε2_at_633_nm": 0.68, "colour_CIELAB": {"L*": 79, "a*": 2, "b*": 8, "C*": 8}, "sunlight_absorbed_by_an_opaque_piece_percent": 34, "daylight_through_a_10_nm_film_percent": 39, "width_of_hyperbolic_range_eV": 0.0, "absorption_of_a_small_sphere_in_water_um2_per_um3": {"400 to 700 nm": 27, "700 to 1350 nm": 5.9}, "mean_interband_ε2_from_800_to_2500_nm": 29}, "ground_state": {"method": "r²SCAN", "program": "dft", "energy_above_hull_meV_per_atom": 34, "magnetic_order": "none"}, "notes_on_the_results": {"notes": ["The free electrons' plasma energy is 4.52 eV (4.1 across c and 5.2 along c). The plasmon is given for light polarised along c, where the crystal conducts best. With the transitions between bands, the lowest plasmon lies at 6.82 eV, where that polarisation's ε₁ rises through zero and ε₂, with the free electrons' part, is 1.9. By axis, the lowest plasmons are: none under 8 eV (a zero at 6.68 eV is too damped) across c and 6.82 eV along c.", "For light polarised along c, the ε₂ of the transitions between bands is already over 1 at 0.3 eV, the lowest energy that is looked at, so no onset is given. A clear window, in which it stays under 1 just above the plasmon, is looked for only where the plasmon lies under 5 eV.", "At 633 nm, depending on the polarisation, it reflects 63% across c and 57% along c, a contrast of 6 points.", "The absorption of a small sphere of it in water has no strong, clear peak between 0.5 and 5 eV, but rises to 106 μm² per μm³ by 5 eV. The sphere's plasmon needs ε₁ near −3.5 and a small ε₂.", "From 6.68 eV to 6.82 eV, ε₁ is negative for one polarisation and positive for another. But to count as hyperbolic it has to be larger in size than ε₂ in both, and no such range is 0.05 eV wide. Within that stretch it comes nearest at 6.79 eV, where ε is 0.05 + 2.3i across c and −0.04 + 1.9i along c."]}, "run_times": {"this_property": ["r²SCAN single point with independent-particle optics (19 atoms, 175 k-points, 310 bands, k·p interpolation between the k-points): 6.7 min on 4 vCPUs (Intel Xeon)."]}}